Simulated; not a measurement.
{"formula": "NaCoInF6", "space_group": "P-31c", "property": "band gap and magnetic moments under pressure", "method": {"name": "r²SCAN+U (U = 2.3 eV on Co), from cells of slightly less and more volume with the shape and atoms relaxed, at 0 K", "program": "dft", "known_error": "In our tests of r²SCAN on nine mostly stiff crystals without moments, the gap's dE/d ln V was on average 1.0 eV from the measured one and its dE/dP 7 meV per GPa, though a soft crystal's error per GPa can be many times that, and those tests say nothing of a magnet's slopes."}, "notes": ["The remaining notes are on the crystal's structure and ground state.", "In our tests on five chlorides and bromides, the gap in r²SCAN with a U was up to 1.5 eV too narrow. We have tested no fluoride, whose gap may be several eV too narrow.", "r²SCAN+U can choose the wrong magnetic order, or give one to a crystal that really has none."], "caution": "Some of these results are doubtful; see the notes after them.", "values": {"gap_slope_with_pressure_meV_per_GPa": -0.2, "gap_slope_with_log_volume_eV": 0.01, "least_direct_gap_slope_with_log_volume_eV": 0.26, "log_moment_slope_with_log_volume": 0.0, "hydrostatic_bulk_modulus_GPa": 37.7}, "structure": {"cell": {"a": 5.474, "c": 9.407}, "sites": [["Na", "2b", 0, 0, 0], ["Co", "2c", "1/3", "2/3", 0.25], ["In", "2d", "2/3", "1/3", 0.25], ["F", "12i", 0.0051, 0.356, 0.1366]], "relaxed_in": "r²SCAN+U (U = 2.3 eV on Co)", "starting_structure": "a calculated one from the Alexandria database"}, "ground_state": {"method": "r²SCAN+U", "program": "dft", "energy_above_hull_meV_per_atom": 23, "band_gap_eV": 3.5, "magnetic_order": "ferromagnetic", "kind_of_order_is_decided_in_this_method": false}, "notes_on_the_results": {"notes": ["With 2% less and more volume (steps of 0.02 in ln V), and the shape and atoms relaxed, in the same magnetic order, the pressure changes by +0.80 and −0.71 GPa, which is a bulk modulus of 37.7 GPa. Each 1% of volume changes a by 0.09% and c by 0.83%.", "The r²SCAN+U gap changes by 0 meV when squeezed and by 0 meV when stretched, so dE/d ln V is 0.01 eV and dE/dP is −0.2 meV per GPa.", "The least direct gap changes by −6 meV when squeezed and by +5 meV when stretched, so its dE/d ln V is 0.26 eV and its dE/dP is −6.9 meV per GPa.", "The integral of the spin density's size, which is 0.34 μB per atom, changes by +0.01% when squeezed and by −0.01% when stretched, so d ln m/d ln V is 0.00. The net moment doesn't change.", "A slope of under 1 eV in the volume is within the method's error, so even its sign is unsure.", "The remaining notes are on the crystal's structure and ground state.", "The magnetic order is undecided, since the lowest states are too close to rank with confidence."]}, "run_times": {"this_property": ["r²SCAN+U relaxation in a fixed cell, 5 runs (18 atoms, 196 k-points, spin-polarised): from 13 s (1 step) to 36 s (4 steps) on 16 vCPUs (Intel Xeon), summing to 1.9 min.", "r²SCAN+U single point with band energies, 3 runs (18 atoms, 196 k-points, spin-polarised): from 19 s (bands at 34 k-points) to 30 s (bands at 32 k-points) on 16 vCPUs (Intel Xeon), summing to 68 s.", "Together these used 49 vCPU-minutes."]}}